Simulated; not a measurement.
{"formula": "NaNbO3", "space_group": "Pmc2_1", "property": "band gap", "method": {"name": "HSE06, without phonons or spin–orbit coupling, but for the values that name the coupling", "program": "dft", "known_error": "In our tests on 25 oxides of early transition metals to which it gave 2 to 4 eV, HSE06 missed the measured gap, mostly an edge of absorption, by 0.4 eV on average, and was usually too wide."}, "structure": {"cell": {"a": 7.735, "b": 5.51, "c": 5.579}, "sites": [["Na", "2a", 0, 0.2392, 0], ["Na", "2b", 0.5, 0.2405, 0.0354], ["Nb", "4c", 0.2506, 0.2564, 0.5156], ["O", "2a", 0, 0.1854, 0.4886], ["O", "2b", 0.5, 0.3172, 0.4646], ["O", "4c", 0.2174, 0.4591, 0.1947], ["O", "4c", 0.2847, 0.0417, 0.7726]], "relaxed_in": "r²SCAN", "starting_structure": "a calculated one from the Materials Project"}, "values": {"band_gap_eV": 3.84, "gap_type": "direct", "valence_top_at": "Γ", "conduction_bottom_at": "Γ", "least_direct_gap_eV": 3.84, "band_gap_with_spin_orbit_eV": 3.84}, "measured": ["The measured optical gap is 3.52 eV, at an unstated temperature, from a diffuse-reflectance Tauc plot, on a powder, taken here to be of the form with space group Pmc2_1 (Li et al., Nanomaterials, 2022).", "A measured optical gap includes the effect of vibrations, which usually narrow it, by as much as 1 eV in the widest gaps. The exciton's binding lowers it too, and only some calculations include that. It can lie above a calculated one where the gap is indirect or forbidden, or where it is read from a Tauc plot, which depends on the kind of transition that is assumed.", "Measured: optical gap 3.52 eV (orthorhombic, powder, diffuse reflectance Tauc plot)."], "ground_state": {"method": "r²SCAN", "program": "dft", "energy_above_hull_meV_per_atom": 0, "band_gap_eV": 2.89, "magnetic_order": "none"}, "notes_on_the_results": {"notes": ["Spin–orbit coupling doesn't change the gap in r²SCAN on this structure, and so is taken not to change HSE06's."]}, "run_times": {"this_property": ["HSE06 single point (20 atoms, 32 k-points): 17 s on 16 vCPUs (AMD EPYC).", "r²SCAN+SOC single point with band energies (20 atoms, 36 k-points, with a search for the band edges over many further k-points): 47 s on 16 vCPUs (AMD EPYC).", "Together these used 17 vCPU-minutes.", "Of these, the runs added for a study of the band edges with spin–orbit coupling (methods run: r²SCAN+SOC) used 13 vCPU-minutes.", "A calculation may also rest on runs that weren't added for it."]}}